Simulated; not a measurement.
{"material": "amorphous La₀.₇Al₀.₃O₁.₅ on InSb", "family": "amorphous insulators on silicon, germanium and other cubic channels", "design": {"channel": "InSb", "host": "La", "guest": "Al", "share": 0.3, "nitrogen": 0}, "what": "one cell of amorphous La₀.₇Al₀.₃O₁.₅", "formula": "Al12La28O60", "method": "Quenched from the melt with the learned potential PET-MAD, which also gave the vibrations, and relaxed with its cell in r²SCAN (our DFT code). The gap with vibrations is from one snapshot, so its difference from the gap at rest is noisy. A gap is at Γ. It passes over one filled level for every 20 anions, and up to as many empty ones that are spread over fewer than ten atoms. The optical permittivity is from r²SCAN in VASP.", "check_against_measurements": {"summary": "This method failed its check, against internal photoemission from one group on 12 channels and photoemission from seven groups on silicon. Between channels, a change in the insulator's conduction edge over the channel's valence edge was 0.68 eV off (root mean square), where 0.5 was allowed and predicting no change gives 0.70. A change of insulator was 0.69 eV off for electrons, against 0.64, and 0.87 for holes, against 0.92. Without silica, both were about twice as far off as predicting no change. Against internal photoemission, the conduction edges of insulators other than silica lay 0.5 eV too low on silicon, on average, and 0.5 eV too high on germanium. Barriers for holes were 0.7 eV too high on average, and Al₂O₃'s and HfO₂'s on silicon 0.9 to 2.3 eV too high. Nine of the alloy channels weren't compared, SiGe among them. The channel's gap, which the barrier for electrons subtracts, is unchecked, as are the density, the permittivity and the bonds.", "properties": {}}, "caveats": ["By our own rule, a cell is partly crystallised if its cations' strongest Bragg peak is over half a perfect crystal's. Glassy ones have 0.15 to 0.4 of it, and some lie between.", "The hybrid's gaps of these glasses can miss those of real films by about 2 eV either way. Silica's is 9.9 eV against a measured 8.9 (Afanas'ev and Stesmans, 2000)."], "quench_ps": 14.1, "partly_crystallised": false, "density_g_cm3": 5.522, "optical_permittivity_zz": 3.874, "gap_ev": {"r2scan": 3.986, "hse06": 5.039, "dielectric_dependent_pbe0": 5.852, "dielectric_dependent_pbe0_with_vibrations": 5.08}, "cations": {"Al": {"anions_around": 4.167, "median_bond_angstrom": 1.78}, "La": {"anions_around": 6.893, "median_bond_angstrom": 2.484}}, "largest_force_left_ev_angstrom": 0.252, "structure_from_learned_potential": {"lattice_angstrom": [[11.661, 0.0, 0.0], [0.0, 11.661, 0.0], [0.0, 0.0, 11.661]], "sites_fractional": [["Al", 0.0511, 0.6464, 0.8557], ["Al", 0.3815, 0.463, 0.3301], ["Al", 0.1886, 0.3273, 0.4268], ["La", 0.5775, 0.1958, 0.3736], ["La", 0.6087, 0.9352, 0.8421], ["O", 0.735, 0.2564, 0.4934], ["O", 0.2196, 0.9591, 0.5221], ["La", 0.5714, 0.8864, 0.3392], ["O", 0.9842, 0.3725, 0.2341], ["O", 0.1697, 0.8732, 0.2822], ["O", 0.5516, 0.7402, 0.7768], ["O", 0.0334, 0.6505, 0.0025], ["O", 0.5896, 0.6778, 0.0962], ["Al", 0.4312, 0.4199, 0.8617], ["O", 0.204, 0.1354, 0.2108], ["O", 0.0971, 0.4501, 0.4369], ["O", 0.6225, 0.9693, 0.6478], ["O", 0.551, 0.2049, 0.1673], ["La", 0.7964, 0.07, 0.5988], ["O", 0.9695, 0.9912, 0.5356], ["La", 0.357, 0.7327, 0.8089], ["O", 0.086, 0.6882, 0.4465], ["Al", 0.1737, 0.3294, 0.9065], ["O", 0.1173, 0.0029, 0.7609], ["La", 0.121, 0.1671, 0.6452], ["O", 0.2445, 0.7105, 0.6345], ["La", 0.2806, 0.047, 0.8868], ["La", 0.9042, 0.3445, 0.4087], ["O", 0.4071, 0.4098, 0.7133], ["O", 0.8663, 0.712, 0.5876], ["O", 0.4543, 0.0419, 0.3703], ["O", 0.3413, 0.7498, 0.0293], ["O", 0.9308, 0.1795, 0.7214], ["La", 0.648, 0.7609, 0.6042], ["O", 0.6918, 0.0182, 0.19], ["La", 0.651, 0.4204, 0.5601], ["La", 0.186, 0.5152, 0.6456], ["La", 0.359, 0.2662, 0.1379], ["O", 0.1406, 0.1863, 0.9382], ["O", 0.428, 0.5653, 0.8994], ["La", 0.0775, 0.0283, 0.3714], ["O", 0.7205, 0.0269, 0.4127], ["O", 0.9075, 0.8959, 0.0017], ["O", 0.5697, 0.3798, 0.9014], ["O", 0.4103, 0.9356, 0.7856], ["La", 0.9197, 0.3647, 0.8078], ["La", 0.9234, 0.5077, 0.1037], ["La", 0.7461, 0.8242, 0.107], ["O", 0.0013, 0.7817, 0.812], ["O", 0.8273, 0.6629, 0.1939], ["La", 0.0544, 0.8112, 0.1235], ["O", 0.194, 0.6013, 0.8415], ["O", 0.1239, 0.3538, 0.7662], ["Al", 0.4657, 0.7623, 0.1122], ["O", 0.4173, 0.7813, 0.2567], ["O", 0.7093, 0.5746, 0.6909], ["O", 0.9807, 0.5635, 0.75], ["O", 0.531, 0.9033, 0.0962], ["O", 0.6825, 0.735, 0.4018], ["La", 0.0349, 0.223, 0.1304], ["La", 0.4198, 0.0148, 0.5887], ["La", 0.6418, 0.5494, 0.2599], ["O", 0.8052, 0.465, 0.9348], ["O", 0.0878, 0.2176, 0.447], ["O", 0.2913, 0.5686, 0.3915], ["O", 0.319, 0.1635, 0.7105], ["Al", 0.8091, 0.0261, 0.288], ["La", 0.6976, 0.2871, 0.0219], ["La", 0.2908, 0.7745, 0.4343], ["La", 0.2513, 0.562, 0.051], ["O", 0.4723, 0.8288, 0.5115], ["O", 0.0979, 0.4046, 0.0129], ["O", 0.8891, 0.8948, 0.2691], ["O", 0.4913, 0.2267, 0.5566], ["O", 0.5194, 0.4401, 0.3925], ["O", 0.4071, 0.0882, 0.0473], ["O", 0.1683, 0.9429, 0.0318], ["O", 0.1133, 0.6046, 0.2154], ["O", 0.9109, 0.1363, 0.2821], ["La", 0.309, 0.9628, 0.1755], ["Al", 0.3776, 0.2842, 0.6367], ["Al", 0.1395, 0.5745, 0.3596], ["La", 0.0705, 0.8458, 0.6313], ["O", 0.8924, 0.2275, 0.9773], ["O", 0.8274, 0.9475, 0.7791], ["O", 0.7363, 0.4142, 0.1683], ["O", 0.2545, 0.331, 0.5616], ["O", 0.3009, 0.333, 0.3289], ["O", 0.7731, 0.5058, 0.4122], ["Al", 0.5638, 0.0618, 0.0939], ["Al", 0.8597, 0.5764, 0.6549], ["O", 0.3186, 0.3568, 0.9441], ["Al", 0.8714, 0.8317, 0.8661], ["La", 0.6383, 0.5867, 0.8948], ["La", 0.8813, 0.7066, 0.3863], ["La", 0.968, 0.0629, 0.8887], ["O", 0.6403, 0.0868, 0.9656], ["O", 0.7474, 0.7627, 0.9104], ["O", 0.3965, 0.4753, 0.1791], ["O", 0.8657, 0.4286, 0.6141]]}, "structure_after_r2scan": {"lattice_angstrom": [[10.977, -0.004, -0.179], [-0.004, 12.2, 0.114], [-0.179, 0.114, 11.62]], "sites_fractional": [["Al", 0.0359, 0.6132, 0.8664], ["Al", 0.3955, 0.4527, 0.3684], ["Al", 0.1964, 0.2731, 0.3935], ["La", 0.5644, 0.2108, 0.3866], ["La", 0.6127, 0.9192, 0.8256], ["O", 0.7317, 0.269, 0.5013], ["O", 0.2028, 0.9444, 0.5264], ["La", 0.5874, 0.8961, 0.3657], ["O", 0.8681, 0.3377, 0.201], ["O", 0.1505, 0.8721, 0.2973], ["O", 0.5483, 0.737, 0.7696], ["O", 0.0812, 0.6334, 0.0161], ["O", 0.5804, 0.7005, 0.1052], ["Al", 0.4526, 0.4163, 0.8497], ["O", 0.2018, 0.1687, 0.2757], ["O", 0.1167, 0.3861, 0.3179], ["O", 0.6201, 0.9446, 0.6163], ["O", 0.5647, 0.2881, 0.1968], ["La", 0.776, 0.0821, 0.5979], ["O", 0.9571, 0.0052, 0.5566], ["La", 0.3449, 0.7258, 0.8056], ["O", 0.0425, 0.5503, 0.4707], ["Al", 0.1849, 0.3215, 0.9193], ["O", 0.1025, 0.0123, 0.7862], ["La", 0.0977, 0.1702, 0.6503], ["O", 0.2195, 0.7116, 0.6253], ["La", 0.2861, 0.0462, 0.9033], ["La", 0.8982, 0.3699, 0.4106], ["O", 0.4031, 0.3979, 0.704], ["O", 0.861, 0.7122, 0.5747], ["O", 0.4497, 0.0425, 0.3888], ["O", 0.325, 0.7416, 0.0207], ["O", 0.902, 0.188, 0.7304], ["La", 0.6374, 0.7344, 0.5931], ["O", 0.6591, 0.014, 0.1819], ["La", 0.6283, 0.3961, 0.6125], ["La", 0.1816, 0.5114, 0.6421], ["La", 0.3661, 0.2894, 0.1488], ["O", 0.1499, 0.1868, 0.9666], ["O", 0.4447, 0.5526, 0.8972], ["La", 0.0446, 0.0194, 0.3808], ["O", 0.7222, 0.0683, 0.3977], ["O", 0.9246, 0.9019, 0.0075], ["O", 0.6126, 0.3867, 0.8557], ["O", 0.3902, 0.9242, 0.7795], ["La", 0.9058, 0.3757, 0.8016], ["La", 0.9341, 0.5243, 0.1201], ["La", 0.7509, 0.8303, 0.1118], ["O", 0.0046, 0.7565, 0.8312], ["O", 0.8906, 0.7066, 0.1657], ["La", 0.095, 0.7981, 0.1093], ["O", 0.1969, 0.5802, 0.8376], ["O", 0.1152, 0.3429, 0.7811], ["Al", 0.4549, 0.7912, 0.0952], ["O", 0.4265, 0.8376, 0.2361], ["O", 0.7129, 0.574, 0.6951], ["O", 0.9942, 0.5575, 0.7238], ["O", 0.5191, 0.9054, 0.0193], ["O", 0.6753, 0.7159, 0.3789], ["La", 0.0333, 0.2443, 0.1468], ["La", 0.3978, 0.0025, 0.5899], ["La", 0.6232, 0.5586, 0.2498], ["O", 0.8975, 0.5335, 0.9173], ["O", 0.0534, 0.2069, 0.4472], ["O", 0.288, 0.5377, 0.4338], ["O", 0.3083, 0.1552, 0.7147], ["Al", 0.7908, 0.0336, 0.2698], ["La", 0.7061, 0.306, 0.0516], ["La", 0.2702, 0.7566, 0.4322], ["La", 0.2754, 0.5546, 0.0456], ["O", 0.4517, 0.8112, 0.5008], ["O", 0.1374, 0.3956, 0.0419], ["O", 0.8389, 0.8969, 0.3027], ["O", 0.498, 0.2216, 0.5809], ["O", 0.5423, 0.4592, 0.434], ["O", 0.4263, 0.1096, 0.0841], ["O", 0.2042, 0.9584, 0.0592], ["O", 0.1323, 0.6233, 0.2492], ["O", 0.9197, 0.0967, 0.219], ["La", 0.3071, 0.0023, 0.2249], ["Al", 0.3637, 0.271, 0.6388], ["Al", 0.1435, 0.5242, 0.3583], ["La", 0.0549, 0.8654, 0.6637], ["O", 0.8911, 0.2596, 0.9697], ["O", 0.8421, 0.9407, 0.7798], ["O", 0.7102, 0.4938, 0.0801], ["O", 0.2355, 0.3044, 0.5471], ["O", 0.3553, 0.3126, 0.3562], ["O", 0.8262, 0.5311, 0.3181], ["Al", 0.5646, 0.0407, 0.0592], ["Al", 0.8644, 0.5786, 0.6367], ["O", 0.3473, 0.3457, 0.9395], ["Al", 0.8848, 0.8342, 0.8785], ["La", 0.6599, 0.5948, 0.904], ["La", 0.8962, 0.7002, 0.3727], ["La", 0.938, 0.0808, 0.9057], ["O", 0.657, 0.081, 0.9465], ["O", 0.7473, 0.7747, 0.915], ["O", 0.403, 0.4892, 0.2185], ["O", 0.8487, 0.4397, 0.593]]}, "run_times": ["r²SCAN and HSE06 on the channel's crystal in our DFT code (8 atoms): 59 s on 16 vCPUs (AMD EPYC).", "melt, quench and vibrations of the glass with PET-MAD, 6 runs (100 atoms): 1,392 to 1,941 s each on 4 vCPUs (AMD EPYC).", "r²SCAN relaxation of the glass in our DFT code, 6 runs (100 atoms): 110 to 1,092 s each on 16 vCPUs (AMD EPYC, Intel Xeon).", "levels of the glass in our DFT code, once with HSE06 and twice with dielectric-dependent PBE0, 6 runs (100 atoms): 223 to 820 s each on 16 vCPUs (AMD EPYC, Intel Xeon).", "melt and quench of the insulator on the channel with PET-MAD, 10 runs (275 atoms): 590 to 1,672 s each on 16 vCPUs (AMD EPYC, Intel Xeon).", "r²SCAN relaxation of the stack in our DFT code, 10 runs (275 atoms): 426 to 1,100 s each on 16 vCPUs (AMD EPYC)."]}